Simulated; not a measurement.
{"formula": "WMo2S6", "space_group": "P3m1", "property": "electronic permittivity and Born charges", "method": {"name": "HSE06 perturbation theory, with the ions held, on the structure from r²SCAN+rVV10", "program": "dft", "known_error": "In our tests of HSE06 on 19 crystals without moments, the electronic permittivity was typically 2% from the measured one, and at worst 35% too low."}, "notes": ["The indices and the reflectance, at normal incidence, hold well below the gap and above the vibrations, and the polarisability is by Clausius and Mossotti's relation. A single permittivity is a mean over directions, and the single index and the reflectance follow from the mean electronic permittivity. The principal indices are listed lowest first, and the birefringence is their spread.", "Tensors have x along a and y in the plane of a and b, and a Born tensor is that of the atom at its site's listed position, with a row for each direction of the field. An element's sites are numbered in the structure's order.", "The structure's stability wasn't tested in HSE06.", "The values leave out spin–orbit coupling."], "caution": "Some of these results are doubtful; see the notes after them.", "structure": {"cell": {"a": 3.171, "c": 19.266}, "sites": [["W", "1a", 0, 0, 0], ["Mo", "1a", 0, 0, 0.3538], ["Mo", "1b", "1/3", "2/3", 0.6765], ["S", "1a", 0, 0, 0.5958], ["S", "1a", 0, 0, 0.7573], ["S", "1b", "1/3", "2/3", 0.0811], ["S", "1b", "1/3", "2/3", 0.273], ["S", "1b", "1/3", "2/3", 0.4346], ["S", "1b", "1/3", "2/3", 0.9189]], "relaxed_in": "r²SCAN+rVV10", "starting_structure": "a calculated one from the Alexandria database"}, "values": {"electronic_permittivity": 10.5, "refractive_index": 3.24, "principal_refractive_indices": [2.174, 3.655, 3.655], "birefringence": 1.482, "reflectance_below_the_gap": 0.279, "electronic_polarisability_Å3_per_formula_unit": 30.4, "electronic_permittivity_tensor": [[13.4, 0, 0], [0, 13.4, 0], [0, 0, 4.72]], "born_charges_e": [{"site": "W", "mean": -0.42, "tensor": [[-0.5, 0, 0], [0, -0.5, 0], [0, 0, -0.25]]}, {"site": "Mo1", "mean": -0.79, "tensor": [[-1.0, 0, 0], [0, -1.0, 0], [0, 0, -0.36]]}, {"site": "Mo2", "mean": -0.8, "tensor": [[-1.01, 0, 0], [0, -1.01, 0], [0, 0, -0.4]]}, {"site": "S1", "mean": 0.4, "tensor": [[0.5, 0, 0], [0, 0.5, 0], [0, 0, 0.2]]}, {"site": "S2", "mean": 0.4, "tensor": [[0.5, 0, 0], [0, 0.5, 0], [0, 0, 0.21]]}, {"site": "S3", "mean": 0.21, "tensor": [[0.25, 0, 0], [0, 0.25, 0], [0, 0, 0.11]]}, {"site": "S4", "mean": 0.39, "tensor": [[0.5, 0, 0], [0, 0.5, 0], [0, 0, 0.17]]}, {"site": "S5", "mean": 0.4, "tensor": [[0.5, 0, 0], [0, 0.5, 0], [0, 0, 0.19]]}, {"site": "S6", "mean": 0.21, "tensor": [[0.25, 0, 0], [0, 0.25, 0], [0, 0, 0.12]]}]}, "ground_state": {"method": "r²SCAN+rVV10", "program": "dft", "energy_above_hull_meV_per_atom": 8, "magnetic_order": "none"}, "notes_on_the_results": {"notes": ["Those differ slightly, which adds to the error of any difference between the runs, and can by itself fail a check.", "The field's k-mesh was a little too coarse. So HSE06's response is corrected by two thirds of the change that r²SCAN shows from that mesh to a converged one, since HSE06's electronic permittivity changed by about that share in our tests. Uncorrected, the mean electronic permittivity is 10.33.", "Where the gap without exact exchange is narrow or closed, as it is here, HSE06's electronic permittivity can be far off.", "The remaining notes are on the crystal's structure and ground state.", "In a separate calculation of its elastic constants at 0 K, a strain lowered the structure's energy, so it came out mechanically unstable. These values are for it undistorted.", "At its size, the gap in r²SCAN+rVV10 is typically 20 to 40% too narrow, by our tests, and can be under half the real one."]}, "run_times": {"this_property": ["HSE06 single point (9 atoms, 36 k-points): 13 s on 16 vCPUs (AMD EPYC).", "HSE06 DFPT permittivity and Born charges with their ground state (9 atoms, 36 k-points): 3.6 min on 16 vCPUs (AMD EPYC).", "r²SCAN DFPT permittivity and Born charges with their ground state (9 atoms, 36 k-points): 40 s on 4 vCPUs (AMD EPYC).", "r²SCAN DFPT permittivity and Born charges with their ground state (9 atoms, 144 k-points, further k-points of its own for the field's response): 19 s on 16 vCPUs (AMD EPYC).", "Together these used 70 vCPU-minutes."]}}